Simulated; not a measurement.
{"formula": "Cu2CdSnS4", "space_group": "Pmn2_1", "property": "point defect", "of": {"defect": "Sn vacancy"}, "method": {"name": "HSE06 supercell at one k-point, with the atoms held where r²SCAN left them after a search in PBEsol, and corrected for its size", "program": "VASP 6.6.1, with our DFT code for the band gap and the permittivities, and pydefect 0.10.1 for the correction"}, "notes": ["Charges from +2 to −4 were calculated, in a supercell of 64 atoms whose images lie 12.2 Å apart. There, at one mean-value k-point, away from Γ, VASP relaxed 52 defect structures with PBEsol, and then, with r²SCAN, the best at each charge that the defect held. A relaxation stops, often at its first step in the second functional, once it is predicted to gain under 4 meV more in the first or 8 meV in the second, and that gain is counted. One that runs out of steps may have up to 50 meV left. The size correction (after Kumagai and Oba) uses a static permittivity of 10.8 to 11.8 by axis, from our DFT code's perturbation theory with r²SCAN. That functional gives this crystal a direct gap of only 0.33 eV, so the permittivity is a rough one, from a coarse k-mesh that avoids the points of high symmetry.", "At a charge of −2 or above, the vacancy's holes can bond the anions around it in many ways. So further starting structures brought those anions together, or moved one towards the empty site. The most promising new structures, if any, were also relaxed in r²SCAN, and count where it finds them clearly lower. A still lower one isn't ruled out.", "Only the nearest neighbours are listed, so longer bonds may be left out.", "The remaining notes are on the crystal's structure and ground state.", "r²SCAN puts Cu's and Ag's filled d levels too high, so such a compound's gap is typically 0.6 to 1.1 eV too narrow, and can close."], "caution": "Some of these results are doubtful; see the notes after them.", "structure": {"cell": {"a": 7.853, "b": 6.719, "c": 6.43}, "sites": [["Cu", "4b", 0.2504, 0.1677, 0], ["Cd", "2a", 0, 0.3335, 0.5015], ["Sn", "2a", 0, 0.6737, 0.9994], ["S", "2a", 0, 0.3235, 0.8981], ["S", "2a", 0, 0.6951, 0.3787], ["S", "4b", 0.257, 0.1477, 0.3573]], "relaxed_in": "r²SCAN", "starting_structure": "a guess, made by putting other elements into a known structure and scaling its cell"}, "values": {"host_band_gap_eV": 1.13, "further_charges_may_be_stable": true}, "ground_state": {"method": "r²SCAN", "program": "our DFT code", "energy_above_hull_meV_per_atom": 9, "magnetic_order": "none"}, "notes_on_the_results": {"notes": ["VASP then ran HSE06 on six of the defect's structures and on the perfect cell, with the atoms held. Those are the states that were stable in r²SCAN or might become so, and the hybrid hasn't tested any other charge. The valence-band top is the perfect cell's highest level, moved by r²SCAN's step from its k-point to the true top, and the gap of 1.1 eV is HSE06's by our DFT code. These values leave out spin–orbit coupling, which narrows the ground state's gap by 0.02 eV.", "As the Fermi level rises through the gap, the defect's charge goes from +1 to 0. (+1/0) lies 0.25 eV above the valence-band top and 0.88 eV below the conduction-band bottom. No negative state was found to be stable in the gap (though the crossing (0/−2) lies only 0.11 eV inside the conduction band).", "Counting from the valence-band top, the study from r²SCAN's energies, in the same gap, has (+2/+1) at 0.24 eV; (+1/0) at 0.43 eV; (0/−2) unsettled at 0.76 eV. Not all of that study's levels are settled.", "At a charge of 0, one S atom nearby moves 2.4 Å, into the empty site, and then has 2 S at 2.11 Å. At a charge of +1, with one unpaired electron and 39% of the atoms' spin on one S, one S atom nearby moves 2.4 Å, into the empty site, and then has 2 S at 2.10 Å.", "The study in r²SCAN has these doubts, which the hybrid hasn't tested. With the Fermi level at the conduction-band bottom, Cu on Sn's site and a distant vacancy of Cu together cost 1.8 eV less, so there this vacancy may turn into such a pair.", "Another form of this crystal is 3 meV per atom lower, so this one may be unstable to a distortion that this supercell can't hold."], "on_the_method": {"known_error": "This sort of defect wasn't checked systematically, but donors' levels deeper than 0.1 eV were 0.3 eV from measured ones on average, and anion vacancies' 0.5 eV."}}, "run_times": {"this_property": ["Our DFT code, r²SCAN single point (16 atoms, 36 k-points): 21 s on 4 vCPUs (Intel Xeon).", "Our DFT code, HSE06 single point with band energies (16 atoms, 54 k-points, bands at 1 k-point): 5.2 min on 16 vCPUs (Intel Xeon).", "Our DFT code, r²SCAN single point with band energies (16 atoms, 64 k-points, bands at 4 k-points): 25 s on 4 vCPUs (Intel Xeon).", "Our DFT code, r²SCAN DFPT permittivity and Born charges with their ground state (16 atoms, 36 k-points): 6.5 min on 16 vCPUs (Intel Xeon).", "Our DFT code, r²SCAN DFPT Γ-point phonons with their ground state (16 atoms, 36 k-points): 57 min on 16 vCPUs (Intel Xeon).", "pydefect, finite-size charge corrections, 53 runs: 1 to 3 s each on 4 vCPUs, summing to 2.1 min.", "Its runs, timed or not, include those on the perfect crystal, and the semilocal search for the defect's structures."]}}